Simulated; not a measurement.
{"material": "HfO2 with uncompensated vacancies on 4.69% of the O sites, stress-free", "series": ["HfO2 with n uncompensated anion vacancies, in a cell of 32 formula units, stress-free: the number n changes", "Fluorite oxides with 3 uncompensated anion vacancies, in a cell of 32 formula units, stress-free: the host changes"], "method": "Plane-wave PAW DFT in our DFT code, with static nuclei, in a neutral periodic cell of 32 formula units, Hf32O61. Structures were searched with the learned potential PET-MAD, which also proposed the steps, and relaxed on r²SCAN+rVV10's forces at the k-point (¼, ¼, ¼). Values in r²SCAN, PBEsol and LDA are each relaxed again in that functional, on its own lattice, and HSE06's are single points on the r²SCAN+rVV10 structures. Energies, gaps and charges are taken on four k-points that include Γ, after a search for lower electronic states, which also tries spin in the main method, and in the others if the gap is narrow. A gap is between the last filled and the first empty level there, a defect's included. The smooth cutoff is centred at 570 eV, or 510 eV in HSE06. The cell's edges are free and its angles held, but for the monoclinic phase's own. The polar phase's long axis is a, its polar and spacer layers alternate along b, and its polar axis is c. Space groups are those of the pure oxides. Each phase was tested for a plateau by relaxing its atoms further, towards 0.001 eV/Å, and then its cell if they moved, and any fall of over 0.5 meV per formula unit was kept. Coordinations are Hoppe's effective ones, with their weighted bond lengths. Uncompensated vacancies were put in one at a time, and r²SCAN+rVV10 tried each on every distinct site of each stress-free phase. The search for the tetragonal phase leans against forms in which Hf and Zr lose their eighth bond, and of two searches for a sevenfold phase, one that keeps it whole is preferred to one that half collapses. Two cells' levels are lined up by the mean electrostatic potential at their O atoms. There is no vibrational, surface or interface energy.", "known_errors": ["The checks against measurements give mean differences, for r²SCAN+rVV10 unless another method is named. Our marks were set beforehand. A value's is in brackets, and changes between compositions or stresses have to be within 50% of their size, with 80% going the right way.", "The polar phase's lattice constants, against measured ones of HfO2 with Ce, Y or Zr and of ZrO2: 0.6% off on 16 values (mark 1%). This met our marks.", "The HSE06 gap, against a film of Hf0.5Zr0.5O2: 6% too high on 1 value (mark 10%). This met our marks.", "The tetragonal phase's energy over the monoclinic's at 0 K, against the heats of that change in hot HfO2 and ZrO2: 28% too high on 2 values (mark 30%); the change is 98% off. This missed our marks.", "Whether the dopants with which one lab found a high remanent polarisation (Y, La, Sr, Ba, Nd, Sm and Er) favour polar over monoclinic HfO2, at 6.25%, more than those with a low one (Al, Ga, In, Mg, Co and Ni): 42 of 42 pairs go the right way. This met our marks. The order within either group wasn't tested.", "Which way HfO2's phases move with more Y, Sr, Ba, Mg or Ce, against experiment: 5 of 6 go the right way. This met our marks. The wrong one is Mg's.", "Other dopants weren't checked, nor the effects of vacancies or strain.", "VASP's r²SCAN+rVV10 differs by 6% on 23 energies (of 36 meV per formula unit on average).", "In undoped crystals, on 33 energies (of 47 meV per formula unit on average), the differences from the RPA are 6% for r²SCAN+rVV10, 33% for r²SCAN, 13% for PBEsol, 35% for LDA and 50% for HSE06.", "A doped cell's stress-free phases are searched twice, the second time harder. So a lower form may remain.", "Another quasi-random arrangement of the dopants changed 84 energies between phases by 24% on average, and 28 meV per formula unit at most."], "doubts": ["Some of these results are doubtful; see the notes after them."], "energy_over_the_polar_phase_meV_per_formula_unit": {"monoclinic (P2₁/c)": {"r²SCAN+rVV10": -32.9, "r²SCAN": -49.8, "PBEsol": -48.6, "LDA": -39.1, "HSE06": -56.9, "methods_agree_on_the_sign": "yes"}, "antipolar orthorhombic (Pbca)": {"r²SCAN+rVV10": -19.7, "r²SCAN": -16.4, "PBEsol": -17.7, "LDA": -19.7, "HSE06": -13.9, "methods_agree_on_the_sign": "yes"}, "tetragonal (P4₂/nmc)": {"r²SCAN+rVV10": 68.2, "r²SCAN": 68.4, "PBEsol": 64.2, "LDA": 56.4, "HSE06": 64.0, "methods_agree_on_the_sign": "yes"}, "non-polar orthorhombic (Pbcn)": {"r²SCAN+rVV10": 101.8, "r²SCAN": 60.9, "PBEsol": 99.3, "HSE06": 38.1, "methods_agree_on_the_sign": "yes among these, but there is no value in LDA"}}, "lowest_of_these": {"r²SCAN+rVV10": "monoclinic", "r²SCAN": "monoclinic", "PBEsol": "monoclinic", "LDA": "monoclinic", "HSE06": "monoclinic"}, "changes": {"from": "HfO2, stress-free", "the monoclinic (P2₁/c) phase's energy over the polar phase's, in meV per formula unit": {"r²SCAN+rVV10": 11.3, "r²SCAN": 11.9, "PBEsol": 12.2, "LDA": 10.5, "HSE06": 12.4, "methods_agree_on_the_sign": "yes"}, "the antipolar orthorhombic (Pbca) phase's energy over the polar phase's, in meV per formula unit": {"r²SCAN+rVV10": 0.1, "r²SCAN": -0.4, "PBEsol": -1.0, "LDA": -1.1, "HSE06": -0.5, "methods_agree_on_the_sign": "too close to tell"}, "the tetragonal (P4₂/nmc) phase's energy over the polar phase's, in meV per formula unit": {"r²SCAN+rVV10": -13.1, "r²SCAN": -14.3, "PBEsol": -11.1, "LDA": -11.9, "HSE06": -13.2, "methods_agree_on_the_sign": "yes"}, "the non-polar orthorhombic (Pbcn) phase's energy over the polar phase's, in meV per formula unit": {"r²SCAN+rVV10": 35.9, "r²SCAN": 40.5, "PBEsol": 36.7, "HSE06": 42.2, "methods_agree_on_the_sign": "yes among these, but there is no value in LDA"}, "the polar phase's gap, in eV": {"r²SCAN+rVV10": -3.72, "r²SCAN": -3.73, "PBEsol": -3.35, "LDA": -3.35, "HSE06": -4.35, "methods_agree_on_the_sign": "yes"}, "the polar phase's last filled and first empty levels, in eV": {"HSE06": [3.56, -0.79]}}, "phases": {"polar orthorhombic (Pca2₁)": {"search": "The last vacancy had 62 distinct sites, and r²SCAN+rVV10 refined 6.", "r²SCAN+rVV10": {"a_b_c_A": [5.231, 5.013, 5.014], "volume_per_cation_site_A3": 32.87, "by_element": {"Hf": {"coordination": 6.4, "bond_A": 2.127, "bader_charge_e": 2.61}, "O": {"coordination": 3.4, "bond_A": 2.126, "bader_charge_e": -1.37}}, "mean_anion_shifts_from_fluorite_A": {"tetragonal_along_a": 0.365, "polar_along_c": 0.31, "antipolar_along_c": 0.308}, "rms_shift_from_the_pure_phase_A": 0.05}, "r²SCAN": {"a_b_c_A": [5.246, 5.025, 5.031]}, "PBEsol": {"a_b_c_A": [5.228, 5.012, 5.011]}, "LDA": {"a_b_c_A": [5.184, 4.971, 4.964]}, "gap_eV": {"r²SCAN+rVV10": 1.26, "r²SCAN": 1.25, "PBEsol": 1.03, "LDA": 1.02, "HSE06": 1.79}, "lowest_sites_found": [{"what": "anion vacancy", "bonded_sites": ["Hf", "Hf", "Hf", "Hf"], "nearest_vacancy_A": 2.6}, {"what": "anion vacancy", "bonded_sites": ["Hf", "Hf", "Hf", "Hf"], "nearest_vacancy_A": 2.6}, {"what": "anion vacancy", "bonded_sites": ["Hf", "Hf", "Hf", "Hf"], "nearest_vacancy_A": 2.6}]}, "monoclinic (P2₁/c)": {"search": "The last vacancy had 62 distinct sites, and r²SCAN+rVV10 refined 6.", "r²SCAN+rVV10": {"a_b_c_A": [5.231, 5.081, 5.185], "angles_deg": [90.0, 90.0, 99.1], "volume_per_cation_site_A3": 34.02, "by_element": {"Hf": {"coordination": 6.4, "bond_A": 2.123, "bader_charge_e": 2.6}, "O": {"coordination": 3.4, "bond_A": 2.124, "bader_charge_e": -1.36}}}, "r²SCAN": {"a_b_c_A": [5.272, 5.107, 5.18], "angles_deg": [90.0, 90.0, 99.4]}, "PBEsol": {"a_b_c_A": [5.243, 5.087, 5.178], "angles_deg": [90.0, 90.0, 99.4]}, "LDA": {"a_b_c_A": [5.184, 5.038, 5.144], "angles_deg": [90.0, 90.0, 99.3]}, "gap_eV": {"r²SCAN+rVV10": 1.24, "r²SCAN": 1.23, "PBEsol": 0.88, "LDA": 0.8, "HSE06": 1.78}, "last_filled_and_first_empty_levels'_shifts_from_the_polar_phase_eV": {"HSE06": [0.27, 0.27]}, "lowest_sites_found": [{"what": "anion vacancy", "bonded_sites": ["Hf", "Hf", "Hf", "Hf"], "nearest_vacancy_A": 3.8}, {"what": "anion vacancy", "bonded_sites": ["Hf", "Hf", "Hf", "Hf"], "nearest_vacancy_A": 2.5}, {"what": "anion vacancy", "bonded_sites": ["Hf", "Hf", "Hf"], "nearest_vacancy_A": 2.5}]}, "antipolar orthorhombic (Pbca)": {"search": "The last vacancy had 31 distinct sites, and r²SCAN+rVV10 refined 6.", "r²SCAN+rVV10": {"a_b_c_A": [5.223, 4.987, 5.016], "volume_per_cation_site_A3": 32.66, "by_element": {"Hf": {"coordination": 6.5, "bond_A": 2.129, "bader_charge_e": 2.61}, "O": {"coordination": 3.4, "bond_A": 2.127, "bader_charge_e": -1.37}}}, "r²SCAN": {"a_b_c_A": [5.233, 5.002, 5.034]}, "PBEsol": {"a_b_c_A": [5.221, 4.985, 5.015]}, "LDA": {"a_b_c_A": [5.181, 4.943, 4.967]}, "gap_eV": {"r²SCAN+rVV10": 1.36, "r²SCAN": 1.33, "PBEsol": 1.09, "LDA": 1.08, "HSE06": 1.9}, "last_filled_and_first_empty_levels'_shifts_from_the_polar_phase_eV": {"HSE06": [-0.02, 0.09]}, "lowest_sites_found": [{"what": "anion vacancy", "bonded_sites": ["Hf", "Hf", "Hf", "Hf"], "nearest_vacancy_A": 2.6}, {"what": "anion vacancy", "bonded_sites": ["Hf", "Hf", "Hf", "Hf"], "nearest_vacancy_A": 2.6}, {"what": "anion vacancy", "bonded_sites": ["Hf", "Hf", "Hf", "Hf"], "nearest_vacancy_A": 2.6}]}, "tetragonal (P4₂/nmc)": {"search": "The last vacancy had 26 distinct sites, and r²SCAN+rVV10 refined 6.", "r²SCAN+rVV10": {"a_b_c_A": [5.164, 5.038, 5.035], "volume_per_cation_site_A3": 32.75, "by_element": {"Hf": {"coordination": 6.3, "bond_A": 2.136, "bader_charge_e": 2.62}, "O": {"coordination": 3.3, "bond_A": 2.136, "bader_charge_e": -1.38}}, "rms_shift_from_the_pure_phase_A": 0.09, "share_of_Hf_and_Zr_with_eight_bonds_of_those_that_vacancies_allow": 1}, "r²SCAN": {"a_b_c_A": [5.188, 5.059, 5.056]}, "PBEsol": {"a_b_c_A": [5.156, 5.037, 5.036]}, "LDA": {"a_b_c_A": [5.093, 4.995, 4.993]}, "gap_eV": {"r²SCAN+rVV10": 1.45, "r²SCAN": 1.43, "PBEsol": 1.09, "LDA": 1.02, "HSE06": 2.03}, "last_filled_and_first_empty_levels'_shifts_from_the_polar_phase_eV": {"HSE06": [0.12, 0.37]}, "lowest_sites_found": [{"what": "anion vacancy", "bonded_sites": ["Hf", "Hf", "Hf", "Hf"], "nearest_vacancy_A": 2.6}, {"what": "anion vacancy", "bonded_sites": ["Hf", "Hf", "Hf", "Hf"], "nearest_vacancy_A": 2.6}, {"what": "anion vacancy", "bonded_sites": ["Hf", "Hf", "Hf", "Hf"], "nearest_vacancy_A": 5.7}]}, "non-polar orthorhombic (Pbcn)": {"search": "The last vacancy had 31 distinct sites, and r²SCAN+rVV10 refined 6.", "r²SCAN+rVV10": {"a_b_c_A": [5.636, 4.936, 5.164], "volume_per_cation_site_A3": 35.91, "by_element": {"Hf": {"coordination": 5.6, "bond_A": 2.078, "bader_charge_e": 2.62}, "O": {"coordination": 2.9, "bond_A": 2.079, "bader_charge_e": -1.37}}}, "r²SCAN": {"a_b_c_A": [5.685, 4.928, 5.191]}, "PBEsol": {"a_b_c_A": [5.639, 4.937, 5.161]}, "gap_eV": {"r²SCAN+rVV10": 1.34, "r²SCAN": 1.33, "PBEsol": 1.04, "HSE06": 1.88}, "last_filled_and_first_empty_levels'_shifts_from_the_polar_phase_eV": {"HSE06": [-0.08, 0.01]}, "lowest_sites_found": [{"what": "anion vacancy", "bonded_sites": ["Hf", "Hf", "Hf"], "nearest_vacancy_A": 2.8}, {"what": "anion vacancy", "bonded_sites": ["Hf", "Hf", "Hf"], "nearest_vacancy_A": 2.6}, {"what": "anion vacancy", "bonded_sites": ["Hf", "Hf", "Hf"], "nearest_vacancy_A": 2.6}]}}, "r²SCAN+rVV10_structure_of_the_polar_phase": {"cell_A": [[10.463, 0.0, 0.0], [0.0, 10.025, 0.0], [0.0, 0.0, 10.027]], "fractional_positions": {"Hf": "0.0188 0.0084 0.0012; 0.0167 0.0095 0.4988; 0.9808 0.2430 0.2519; 0.9825 0.2408 0.7517; 0.0167 0.5079 0.9992; 0.0163 0.5097 0.5018; 0.9832 0.7408 0.2501; 0.9843 0.7418 0.7511; 0.2336 0.0087 0.2464; 0.2332 0.0085 0.7503; 0.2672 0.2383 0.0027; 0.2677 0.2403 0.4972; 0.2337 0.5079 0.2503; 0.2336 0.5073 0.7511; 0.2671 0.7403 0.9987; 0.2661 0.7417 0.5009; 0.5166 0.0110 0.0034; 0.5176 0.0094 0.4969; 0.4844 0.2403 0.2454; 0.4824 0.2414 0.7510; 0.5165 0.5089 0.9986; 0.5156 0.5086 0.5009; 0.4837 0.7418 0.2498; 0.4840 0.7423 0.7507; 0.7354 0.0103 0.2463; 0.7333 0.0088 0.7508; 0.7641 0.2393 0.0018; 0.7660 0.2411 0.4997; 0.7327 0.5098 0.2507; 0.7338 0.5087 0.7503; 0.7666 0.7410 0.9996; 0.7658 0.7422 0.5006", "O": "0.1190 0.1462 0.3678; 0.1317 0.1469 0.6248; 0.1182 0.1478 0.8822; 0.0660 0.4084 0.1811; 0.1844 0.4115 0.4340; 0.0640 0.4122 0.6852; 0.1849 0.4120 0.9349; 0.1321 0.6458 0.1260; 0.1175 0.6450 0.3752; 0.1325 0.6457 0.6258; 0.1177 0.6447 0.8752; 0.0649 0.9144 0.1846; 0.1845 0.9127 0.4363; 0.0642 0.9135 0.6839; 0.1829 0.9082 0.9291; 0.3699 0.1034 0.3674; 0.3819 0.1034 0.6243; 0.3678 0.1013 0.8818; 0.3122 0.3322 0.1862; 0.4346 0.3375 0.4357; 0.3145 0.3364 0.6831; 0.4327 0.3393 0.9318; 0.3817 0.6025 0.1258; 0.3672 0.6051 0.3747; 0.3822 0.6047 0.6256; 0.3679 0.6041 0.8748; 0.3174 0.8411 0.1791; 0.4345 0.8385 0.4331; 0.3148 0.8386 0.6842; 0.4356 0.8368 0.9348; 0.6200 0.1469 0.3679; 0.6314 0.1465 0.6250; 0.6172 0.1477 0.8816; 0.5654 0.4102 0.1802; 0.6847 0.4127 0.4343; 0.5644 0.4114 0.6845; 0.6845 0.4116 0.9334; 0.6311 0.6472 0.1255; 0.6169 0.6458 0.3752; 0.6324 0.6454 0.6254; 0.6182 0.6457 0.8750; 0.5634 0.9176 0.1865; 0.6846 0.9127 0.4339; 0.5647 0.9128 0.6825; 0.6845 0.9122 0.9342; 0.8857 0.1065 0.1253; 0.8681 0.1043 0.3759; 0.8818 0.1043 0.6255; 0.8673 0.1037 0.8758; 0.8099 0.3355 0.1865; 0.9349 0.3385 0.4346; 0.8153 0.3380 0.6833; 0.9331 0.3373 0.9349; 0.8818 0.6023 0.1258; 0.8674 0.6049 0.3755; 0.8824 0.6055 0.6257; 0.8679 0.6039 0.8751; 0.8149 0.8372 0.1829; 0.9349 0.8383 0.4335; 0.8147 0.8387 0.6847; 0.9355 0.8366 0.9352"}}, "notes_on_the_results": {"doubts": ["Of the Hf and Zr that could have eight bonds in the tetragonal cell, fewer keep them in r²SCAN (65%) than in r²SCAN+rVV10 (100%). So that cell has distorted there, and part of the difference between the functionals is one of structure.", "In LDA, the Pbcn phase relaxed to a structure nearer to the polar phase. It ended 0.05 Å rms from the pure polar phase, with 0 atoms over 0.7 Å from its sites, and 5% of the way to the antipolar phase."]}, "run_times": ["one phase's search with PET-MAD, and its r²SCAN+rVV10 relaxations in our DFT code, 5 runs (96 atoms): 79 to 106 s each on 4 vCPUs (AMD EPYC).", "r²SCAN+rVV10 single points in our DFT code with a vacancy on each distinct site, and relaxations with steps from PET-MAD, 15 runs (93 to 95 atoms): 185 to 3,115 s each on 4 vCPUs (AMD EPYC).", "tighter r²SCAN+rVV10 relaxations of the phases in our DFT code, 5 runs (93 atoms): 70 to 143 s each on 8 vCPUs (AMD EPYC, Intel Xeon).", "r²SCAN+rVV10 single points in our DFT code, with a search for lower electronic states and Bader charges (93 atoms): 2,448 s on 8 vCPUs (AMD EPYC).", "the phases, bands and saddle relaxed again in r²SCAN, in our DFT code, with steps from PET-MAD (93 atoms): 1,972 s on 8 vCPUs (AMD EPYC).", "tighter r²SCAN relaxations of the phases in our DFT code (93 atoms): 406 s on 8 vCPUs (AMD EPYC).", "r²SCAN single points in our DFT code, with a search for lower electronic states (93 atoms): 364 s on 16 vCPUs (AMD EPYC).", "the phases, bands and saddle relaxed again in PBEsol, in our DFT code, with steps from PET-MAD (93 atoms): 1,855 s on 4 vCPUs (AMD EPYC).", "tighter PBEsol relaxations of the phases in our DFT code (93 atoms): 202 s on 8 vCPUs (AMD EPYC).", "PBEsol single points in our DFT code, with a search for lower electronic states (93 atoms): 135 s on 8 vCPUs (AMD EPYC).", "the phases, bands and saddle relaxed again in LDA, in our DFT code, with steps from PET-MAD (93 atoms): 1,360 s on 8 vCPUs (AMD EPYC).", "tighter LDA relaxations of the phases in our DFT code (93 atoms): 220 s on 8 vCPUs (Intel Xeon).", "LDA single points in our DFT code, with a search for lower electronic states (93 atoms): 71 s on 16 vCPUs (AMD EPYC).", "HSE06 single points in our DFT code, with a search for lower electronic states (93 atoms): 295 s on one H200."]}